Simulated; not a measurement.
{"formula": "LuB2", "space_group": "P6/mmm", "property": "an error bar on a formation energy", "method": {"name": "BEEF-vdW's ensemble, starting from the crystal as relaxed in r²SCAN", "program": "VASP 6.6.1", "settings": {"compare": "elements"}, "run_in": "BEEF-vdW", "as_run": ["Energies in BEEF-vdW, by VASP. Each spread is one standard deviation over its ensemble of functionals, with the structures and densities held.", "The crystal was relaxed again in BEEF-vdW, and its volume grew by 0.9%."], "by_quantity": ["formation energy: BEEF-vdW, with its ensemble's spread"], "in_general": "The crystal, its elements and competing phases are relaxed in BEEF-vdW, a trained functional with an ensemble of variants (Wellendorff et al., 2012). Of our 124 nonmagnetic compounds, 65% had a measured enthalpy within one spread. BEEF-vdW's formation enthalpies were 0.18 eV per atom too shallow for insulators, 0.12 for carbides, nitrides and borides, and about right for intermetallics. The spread misses errors that all variants share, as in NiO. VASP gives the energies, their parts, forces and stresses, and ASE makes the ensemble's members from the parts. Our own scripts step the structures to their minima, take differences between phases, and work out the members' spread and shares."}, "notes": ["Energies in BEEF-vdW, by VASP. Each spread is one standard deviation over its ensemble of functionals, with the structures and densities held.", "It wasn't set against any competing phase."], "structure": {"cell": {"a": 3.23, "c": 3.691}, "sites": [["Lu", "1a", 0, 0, 0], ["B", "2d", "1/3", "2/3", 0.5]], "relaxed_in": "r²SCAN", "starting_structure": "a measured one from the Crystallography Open Database"}, "values": {"formation_energy_in_BEEF-vdW_in_eV_per_atom": -0.668, "spread_of_the_formation_energy_over_BEEF-vdW's_ensemble_in_eV_per_atom": 0.082}, "notes_on_the_results": {"notes": ["The crystal was relaxed again in BEEF-vdW, and its volume grew by 0.9%.", "Formation energy: −0.668 eV per atom, with a spread of 0.082, from hcp Lu (space group P6_3/mmc) and α-rhombohedral B (space group R-3m)."], "on_the_method": {"uncertainty_of_the_calculation": {"formation energy": "0.08 eV per atom"}}}, "run_times": {"this_calculation": ["VASP, BEEF-vdW single point (3 atoms, 180 k-points, light settings): 16 s on 16 vCPUs (AMD EPYC).", "The learned potential PET-OMat, finite-difference Hessian to precondition DFT's relaxation, 2 runs (3 atoms): 9 to 10 s each on 4 vCPUs (AMD EPYC).", "VASP, BEEF-vdW relaxation, 2 runs (3 atoms, 3 steps): 48 s (648 k-points) and 68 s (4,046 k-points) on 16 vCPUs (AMD EPYC).", "VASP, BEEF-vdW single point with its error ensemble, 3 runs: from 36 s (3 atoms, 4,046 k-points) to 73 s (2 atoms, 2,250 k-points) on 16 vCPUs, summing to 2.4 min.", "Together these used 75 vCPU-minutes."]}}